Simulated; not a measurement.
{"formula": "TaRu2Pt", "space_group": "P4/mmm", "property": "plasma frequency and Fermi velocity", "method": {"name": "r²SCAN", "program": "The DFT code and BoltzTraP2 26.3.1", "known_error": "In our tests on 28 metals, its plasma frequencies missed the measured ones by 13% in the median and were mostly too high, most of all in the magnets Fe and FeSn, at 1.7 and 2.6 times the measured."}, "notes": ["BoltzTraP2 interpolated the bands from 320 irreducible k-points. The sums over the Fermi surface are at 300 K, without spin–orbit coupling. The plasma frequency is Drude's, unscreened. All electrons are taken to have one mean free path λ, which isn't calculated. Correlations that make electrons heavier are left out."], "values": {"plasma_frequency_eV": 5.82, "rms_fermi_velocity_1e5_m_per_s": 5.25, "resistivity_times_mean_free_path_1e-16_ohm_m2": 8.4, "lowest_plasma_frequency_eV": 5.13, "highest_plasma_frequency_eV": 6.14, "resistivity_times_mean_free_path_along_best_axis_1e-16_ohm_m2": 7.68, "resistivity_times_mean_free_path_along_worst_axis_1e-16_ohm_m2": 10.4}, "structure": {"cell": {"a": 3.914, "c": 3.852}, "sites": [["Ta", "1a", 0, 0, 0], ["Ru", "2e", 0, 0.5, 0.5], ["Pt", "1c", 0.5, 0.5, 0]], "relaxed_in": "r²SCAN", "starting_structure": "a calculated one from the Alexandria database"}, "ground_state": {"method": "r²SCAN", "program": "dft", "energy_above_hull_meV_per_atom": 0, "magnetic_order": "none"}, "notes_on_the_results": {"notes": ["The plasma frequency is 6.14 eV in the ab plane and 5.13 along c, with a root mean square of 5.82. On their own k-mesh, these sums have 0.69 states per eV and atom at the Fermi level.", "The resistivity times λ is 7.68 × 10⁻¹⁶ Ω m² in the ab plane and 10.4 along c, with a harmonic mean of 8.40."]}, "run_times": {"this_property": ["r²SCAN single point with band energies, 3 runs (4 atoms, 686 k-points): from 7 s (bands at 128 k-points) to 19 s (bands at 320 k-points) on 4 vCPUs (AMD EPYC), summing to 35 s.", "BoltzTraP2, band interpolation and Boltzmann transport, 2 runs (4 atoms, 7 bands): 13 s (128 irreducible k-points) and 13 s (320 irreducible k-points) on 4 vCPUs (AMD EPYC).", "Together these used 4.1 vCPU-minutes."]}}